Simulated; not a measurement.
{"formula": "Mn3O4", "space_group": "C2/m", "property": "electric field gradients and quadrupole couplings", "method": {"name": "r²SCAN+U (U = 1.7 eV on Mn)", "program": "dft", "known_error": "In our tests on 74 crystals, none a known magnet or with a U, 83 quadrupole couplings lay typically 10% from the measured ones, but small ones can be far off, and in four salts with nearly degenerate d orbitals Fe's Mössbauer splittings were mostly 1.6 to 3 times too large."}, "notes": ["The gradients are for atoms at rest. Vzz is the tensor's principal value of largest size. A coupling is the size of eQVzz/h, for the isotope's tabulated quadrupole moment Q (Stone, IAEA, INDC(NDS)-0833, 2021). A site's number counts its element's sites in the structure's order.", "The remaining notes are on the crystal's structure and ground state.", "In our tests on oxides, the gap in r²SCAN with a U missed measured ones by 0.5 eV on average, and was about as often too wide as too narrow.", "r²SCAN+U can choose the wrong magnetic order, or give one to a crystal that really has none."], "caution": "The crystal's structure or ground state is in some doubt; see the notes after the results.", "values": {"sites": {"Mn1": {"Vzz_1e21_V_per_m2": -1.89, "asymmetry": 0.34, "Vzz_axis": "at 69° to its shortest bond (to O)", "isotope": "55Mn", "quadrupole_coupling_size_MHz": 15.1, "highest_NQR_line_MHz": 4.43}, "Mn2": {"Vzz_1e21_V_per_m2": -1.05, "asymmetry": 0.49, "Vzz_axis": "at 65° to its shortest bond (to O)", "isotope": "55Mn", "quadrupole_coupling_size_MHz": 8.4, "highest_NQR_line_MHz": 2.41}, "Mn3": {"Vzz_1e21_V_per_m2": -4.36, "asymmetry": 0.2, "Vzz_axis": "at 84° to its shortest bond (to O)", "isotope": "55Mn", "quadrupole_coupling_size_MHz": 34.8, "highest_NQR_line_MHz": 10.4}, "Mn4": {"Vzz_1e21_V_per_m2": -1.53, "asymmetry": 0.1, "Vzz_axis": "towards a neighbouring O", "isotope": "55Mn", "quadrupole_coupling_size_MHz": 12.2, "highest_NQR_line_MHz": 3.65}, "O1": {"Vzz_1e21_V_per_m2": 4.48, "asymmetry": 0.21, "isotope": "17O", "quadrupole_coupling_size_MHz": 2.77, "highest_NQR_line_MHz": 0.825}, "O2": {"Vzz_1e21_V_per_m2": -4.71, "asymmetry": 0.1, "isotope": "17O", "quadrupole_coupling_size_MHz": 2.92, "highest_NQR_line_MHz": 0.873}, "O3": {"Vzz_1e21_V_per_m2": -2.36, "asymmetry": 0.25, "isotope": "17O", "quadrupole_coupling_size_MHz": 1.46, "highest_NQR_line_MHz": 0.434}}}, "structure": {"cell": {"a": 10.363, "b": 6.081, "c": 6.094, "beta": 125.53}, "sites": [["Mn", "2a", 0, 0, 0], ["Mn", "2c", 0, 0, 0.5], ["Mn", "4e", 0.25, 0.25, 0], ["Mn", "4i", 0.38, 0, 0.6237], ["O", "4i", 0.2226, 0, 0.7152], ["O", "4i", 0.2647, 0, 0.2121], ["O", "8j", 0.018, 0.2203, 0.7874]], "relaxed_in": "r²SCAN+U (U = 1.7 eV on Mn)", "starting_structure": "a guess, made by putting other elements into another crystal's structure, and relaxing or resizing it with learned potentials"}, "ground_state": {"method": "r²SCAN+U", "program": "dft", "energy_above_hull_meV_per_atom": 27, "magnetic_order": "ferrimagnetic"}, "notes_on_the_results": {"notes": ["By Löwdin's projections, Mn1's d orbitals hold 5.05 electrons, and dxy + dx²−y² − (dxz + dyz)/2 − dz² is −0.25, with z along the axis of Vzz; Mn3's d orbitals hold 5.04 electrons, and dxy + dx²−y² − (dxz + dyz)/2 − dz² is −0.40, with z along the axis of Vzz; Mn4's d orbitals hold 5.22 electrons, and dxy + dx²−y² − (dxz + dyz)/2 − dz² is −0.01, with z along the axis of Vzz. These counts move charge from anions to cations, so they compare only between sites with like neighbours, and to about 0.03 electron. A positive imbalance makes Vzz more positive, but uneven p orbitals, which aren't counted, often outweigh it.", "The gradients are those of the magnetic state, whose order, uneven filling of the orbitals or slight distortion can give a site a gradient or an asymmetry that the structure's symmetry forbids. Where it makes a site's atoms differ, the largest is given. Vzz runs from −1.53 to −1.46 at Mn4, from +3.58 to +4.48 at O1, from −4.71 to −4.08 at O2 and from −2.36 to −2.25 at O3. An NQR line leaves out the hyperfine field of that order, which would split it.", "The remaining notes are on the crystal's structure and ground state.", "The crystal lies 27 meV per atom above another structure of this formula, a measured one (COD 9001963) in space group I4_1/amd.", "The electrons with a U may settle in several states, and this is the lowest that a search found in this cell."]}, "run_times": {"this_property": ["r²SCAN+U single point with electric field gradients (14 atoms, 6×6×6 k-mesh, spin-polarised): 54 s on 16 vCPUs (Intel Xeon).", "r²SCAN+U single point (14 atoms, 6×6×6 k-mesh, spin-polarised): 64 s on 16 vCPUs (Intel Xeon).", "Together these used 31 vCPU-minutes."]}}